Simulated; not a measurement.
{"formula": "Ga2(SO4)(TeO3)(OH)2", "space_group": "P2_1/m", "property": "relaxed structure and formation energy", "method": {"name": "r²SCAN+rVV10", "program": "dft", "known_error": "On layered crystals in our tests, it missed measured formation enthalpies by 0.08 eV per atom and volumes by 1.9% on average. Its competing phases and elements may have used any of our builds. Put on one zero, their energies agreed within 0.13 meV per atom in nine of ten, but about one magnetic run in fifty ended in another state."}, "notes": ["The values with spin–orbit coupling rest on a further run, with no atom moved. All the others leave it out.", "The hull is built from a list of measured and predicted phases of these elements, in the same method. Most of those were relaxed by a learned potential and then loosely by DFT, which in a few left the potential's cell as it was.", "A label such as O1 counts that element's sites, in the structure's order.", "Our list of phases has no other structure of this formula, so none was compared.", "The gap in r²SCAN+rVV10 is typically 20 to 30% too narrow, by our tests."], "values": {"formation_energy_eV_per_atom": -1.579, "energy_above_hull_meV_per_atom": 0, "cohesive_energy_eV_per_atom": 4.38, "band_gap_eV": 4.96, "gap_is_direct": false, "least_direct_gap_eV": 5.01, "density_g_per_cm3": 4.39, "volume_Å3_per_atom": 11.23, "magnetic_order": "none", "formation_energy_with_spin_orbit_eV_per_atom": -1.575, "band_gap_with_spin_orbit_eV": 4.86, "least_direct_gap_with_spin_orbit_eV": 4.9, "dimensions_of_bonding": 2, "is_polar": false, "nearest_neighbours_Å": {"H–O": 0.97, "S–O": 1.46, "Te–O": 1.92, "Ga–O": 1.93}, "neighbours": {"Ga": "6 O at 1.93 to 2.00 Å [GaO₆ octahedron, angles 79 to 100°]", "H": "1 O at 0.97 Å, facing 1 O at 2.18 Å (O–H···O 142°)", "Te": "3 O (2 at 1.92 and 1 at 1.97 Å) [TeO₃ trigonal pyramid]", "S": "4 O (1 at 1.46, 1 at 1.47 and 2 at 1.50 Å)", "O1 and O6": "2 Ga at 1.93 to 2.00 Å and 1 Te at 1.92 to 1.97 Å", "O2 and O3": "1 S at 1.46 to 1.47 Å", "O4": "1 H at 0.97 Å and 2 Ga at 1.96 and 2.00 Å (Ga–O–Ga 99°)", "O5": "1 S at 1.50 Å and 1 Ga at 1.95 Å (S–O–Ga 134°)"}, "shortest_distances_of_other_pairs_Å": {"Ga–Ga": 3.0}, "lowest_mixture_of_other_formulas": [{"formula": "Ga(SO4)(OH)", "space_group": "C2/c", "share_of_atoms": 0.533, "formation_energy_eV_per_atom": -1.64, "structure_is_by_analogy": true}, {"formula": "GaO(OH)", "space_group": "Pnma", "share_of_atoms": 0.267, "formation_energy_eV_per_atom": -1.78, "structure_is_from": "the Materials Project"}, {"formula": "TeO2", "space_group": "P4_32_12", "share_of_atoms": 0.2, "formation_energy_eV_per_atom": -1.121, "structure_is_from": "the Materials Project"}], "energy_above_that_mixture_meV_per_atom": -6}, "measured": ["Measured at 100 K: a = 4.982 Å, b = 9.752 Å, c = 6.974 Å and β = 93.55° (Li et al., Chemical Communications, 2021; COD 7128501). The relaxed volume is 0.4% smaller. In the measured cell, the relaxed fractional coordinates put every atom but H within 0.07 Å of its measured place, and every H within 0.76 Å. A measured place of H is often rough, above all where it was found with X-rays, which hardly see H and put it too near the atom that it is bonded to.", "Measured: volume 11.27 Å³/atom (100 K, diffraction)."], "structure": {"cell": {"a": 5.004, "b": 9.725, "c": 6.938, "beta": 93.86}, "sites": [["Ga", "4f", 0.2422, 0.0771, 0.4438], ["H", "4f", 0.167, -0.0378, 0.7772], ["Te", "2e", 0.8122, 0.25, 0.6955], ["S", "2e", 0.4624, 0.25, 0.0992], ["O", "2e", 0.0722, 0.25, 0.495], ["O", "2e", 0.3887, 0.25, 0.8906], ["O", "2e", 0.7522, 0.25, 0.1382], ["O", "4f", 0.0679, 0.0178, 0.6808], ["O", "4f", 0.3422, 0.1244, 0.1849], ["O", "4f", 0.4031, 0.6103, 0.433]], "relaxed_in": "r²SCAN+rVV10", "before_relaxation": {"source": "a measured one from the Crystallography Open Database", "space_group": "P2_1/m", "cell": {"a": 4.982, "b": 9.752, "c": 6.974, "beta": 93.55}, "sites": [["Ga", "4f", 0.241, 0.0773, 0.4422], ["H", "4f", 0.122, 0.0325, 0.8069], ["Te", "2e", 0.8089, 0.25, 0.6906], ["S", "2e", 0.4623, 0.25, 0.0988], ["O", "2e", 0.0694, 0.25, 0.4933], ["O", "2e", 0.3802, 0.25, 0.8967], ["O", "2e", 0.7512, 0.25, 0.1284], ["O", "4f", 0.0699, 0.0186, 0.678], ["O", "4f", 0.3472, 0.1263, 0.189], ["O", "4f", 0.4057, 0.6107, 0.4306]]}}, "notes_on_the_results": {"notes": ["DFT reaches this structure both by itself and after a learned potential has taken the relaxation's first steps. No distortion of lower symmetry was looked for, except any that an order of spins or orbitals brings, so the crystal may be unstable against one.", "Through its 6 O, Ga shares edges with 2 Ga, and corners with 1 Ga (Ga–O–Ga 121°), 3 Te and 1 S. Through its 3 O, Te shares corners with 6 Ga. Through its 4 O, S shares corners with 2 Ga.", "The strongest bonds, judged by their lengths, form layers, and the shortest contact between those is Te–O at 2.59 Å.", "The formation energy is relative to α-Ga, H₂ molecules, trigonal Te, orthorhombic S₈ and O₂ molecules.", "The relaxed crystal is itself among the listed phases, and the Materials Project or the COD lists a sample in its space group.", "No moments survive from a start with parallel spins.", "The band gap is indirect, from the zone-boundary point k = (0.5, 0, −0.5) to a point near k = (0, 0.44, 0.44). The least direct gap lies at a point near k = (0.5, 0.39, −0.5). Here k is in the reciprocal axes of the conventional cell."]}, "run_times": {"relaxation_and_ground_state": ["r²SCAN+rVV10 single point, 2 runs (30 atoms, 36 k-points, spin-polarised): 10 s each on 16 vCPUs (AMD EPYC).", "r²SCAN+rVV10 single point (30 atoms, 16 k-points): 19 s on 4 vCPUs (AMD EPYC).", "r²SCAN+rVV10 relaxation, 4 runs (30 atoms): from 12 s (16 k-points, 4 steps) to 26 s (36 k-points, 11 steps) on 16 vCPUs (AMD EPYC), summing to 68 s.", "r²SCAN+rVV10 single point with band energies, 3 runs (30 atoms, 36 k-points): from 7 s (bands at 25 k-points) to 17 s (bands at 78 k-points) on 16 vCPUs (AMD EPYC), summing to 34 s.", "r²SCAN+rVV10+SOC single point with band energies (30 atoms, 16 k-points, bands at 16 k-points): 23 s on 16 vCPUs (AMD EPYC).", "Together these used 40 vCPU-minutes."]}}